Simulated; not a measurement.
{"formula": "Sr3Fe2TeO9", "space_group": "P-3c1", "property": "infrared spectrum", "method": {"name": "r²SCAN+U (U = 2.5 eV on Fe), from the harmonic vibrations at Γ and the Born charges, with those charges from Berry phases, and with the electronic permittivity in HSE06", "program": "dft", "known_error": "In our tests of r²SCAN on 200 measured infrared and Raman lines of 41 crystals, half of the frequencies were within 1.6% and nine in ten within 7%, soft ones worst, but no intensity was compared with a measurement; none of those tests was on a magnet."}, "notes": ["By symmetry, the optical modes are 6A1g + 14Eg, seen in Raman spectra alone; 8A2u + 15Eu, seen in infrared spectra alone; and 7A1u + 8A2g, seen in neither.", "Only a few kinds of bond are examined in naming a mode's motion, so it may also stretch others.", "The lines are at their harmonic, transverse frequencies, and a negative one is imaginary. Stability away from Γ wasn't calculated. Intensities are areas, averaged over directions and for a mole of the formula as it's written. A relative one has the largest as 100, and is null where symmetry forbids the line. Brackets give the direction of the field that is absorbed. Only the main shares of the kinetic energy are given.", "The values leave out spin–orbit coupling.", "The remaining notes are on the crystal's structure and ground state.", "In our tests on oxides, the gap in r²SCAN with a U missed measured ones by 0.5 eV on average, and was about as often too wide as too narrow.", "r²SCAN+U can choose the wrong magnetic order, or give one to a crystal that really has none."], "caution": "Some of these results are doubtful; see the notes after them.", "structure": {"cell": {"a": 5.596, "c": 13.686}, "sites": [["Sr", "2a", 0, 0, 0.25], ["Sr", "4d", "1/3", "2/3", 0.0886], ["Fe", "4d", "1/3", "2/3", 0.3246], ["Te", "2b", 0, 0, 0], ["O", "6f", 0.4642, 0, 0.25], ["O", "12g", 0.1238, 0.3227, 0.9197]], "relaxed_in": "r²SCAN+U (U = 2.5 eV on Fe)", "starting_structure": "a calculated one from the Open Quantum Materials Database"}, "values": {"infrared_active_lines": 23, "strongest_line_cm-1": 637, "its_intensity_km_per_mol": 2713, "total_intensity_km_per_mol": 13309, "highest_polar_longitudinal_frequency_cm-1": 767, "lines": [{"frequency_cm-1": -31, "symmetry": "Eg", "relative_intensity": null, "raman_active": true, "kinetic_energy": "O 95%"}, {"frequency_cm-1": 73, "symmetry": "Eu (⊥ c)", "relative_intensity": 0, "raman_active": false, "kinetic_energy": "Sr 41%, Te 31%, O 26%"}, {"frequency_cm-1": 75, "symmetry": "Eg", "relative_intensity": null, "raman_active": true, "kinetic_energy": "Sr 55%, Fe 28%, O 16%"}, {"frequency_cm-1": 99, "symmetry": "Eg", "relative_intensity": null, "raman_active": true, "kinetic_energy": "O 69%, Sr 28%"}, {"frequency_cm-1": 101, "symmetry": "Eu (⊥ c)", "relative_intensity": 10, "raman_active": false, "kinetic_energy": "Sr 43%, O 31%"}, {"frequency_cm-1": 107, "symmetry": "A1g", "relative_intensity": null, "raman_active": true, "kinetic_energy": "Sr 92%"}, {"frequency_cm-1": 111, "symmetry": "A2u (∥ c)", "relative_intensity": 10, "raman_active": false, "kinetic_energy": "Sr 79%"}, {"frequency_cm-1": 115, "symmetry": "A1u", "relative_intensity": null, "raman_active": false, "kinetic_energy": "Sr 95%"}, {"frequency_cm-1": 126, "symmetry": "A2g", "relative_intensity": null, "raman_active": false, "kinetic_energy": "Sr 98%"}, {"frequency_cm-1": 137, "symmetry": "A2u (∥ c)", "relative_intensity": 16, "raman_active": false, "kinetic_energy": "Sr 70%, O 18%"}, {"frequency_cm-1": 138, "symmetry": "A2g", "relative_intensity": null, "raman_active": false, "kinetic_energy": "Sr 97%"}, {"frequency_cm-1": 147, "symmetry": "Eg", "relative_intensity": null, "raman_active": true, "kinetic_energy": "Sr 91%"}, {"frequency_cm-1": 149, "symmetry": "Eg", "relative_intensity": null, "raman_active": true, "kinetic_energy": "Sr 76%, O 24%"}, {"frequency_cm-1": 151, "symmetry": "A1g", "relative_intensity": null, "raman_active": true, "kinetic_energy": "O 99%"}, {"frequency_cm-1": 152, "symmetry": "Eu (⊥ c)", "relative_intensity": 11, "raman_active": false, "kinetic_energy": "Sr 47%, O 33%, Fe 19%"}, {"frequency_cm-1": 157, "symmetry": "Eu (⊥ c)", "relative_intensity": 9, "raman_active": false, "kinetic_energy": "Sr 61%, O 24%"}, {"frequency_cm-1": 157, "symmetry": "Eu (⊥ c)", "relative_intensity": 12, "raman_active": false, "kinetic_energy": "Sr 61%, O 25%"}, {"frequency_cm-1": 167, "symmetry": "A1u", "relative_intensity": null, "raman_active": false, "kinetic_energy": "Te 58%, O 31%"}, {"frequency_cm-1": 169, "symmetry": "Eg", "relative_intensity": null, "raman_active": true, "kinetic_energy": "Sr 41%, O 30%, Fe 28%"}, {"frequency_cm-1": 175, "symmetry": "A2g", "relative_intensity": null, "raman_active": false, "kinetic_energy": "O 68%, Fe 32%"}, {"frequency_cm-1": 193, "symmetry": "A2g", "relative_intensity": null, "raman_active": false, "kinetic_energy": "O 54%, Fe 44%"}, {"frequency_cm-1": 208, "symmetry": "A1u", "relative_intensity": null, "raman_active": false, "kinetic_energy": "O 94%"}, {"frequency_cm-1": 230, "symmetry": "A2u (∥ c)", "relative_intensity": 22, "raman_active": false, "kinetic_energy": "Fe 64%, O 21%"}, {"frequency_cm-1": 234, "symmetry": "Eu (⊥ c)", "relative_intensity": 59, "raman_active": false, "kinetic_energy": "O 65%, Fe 33%"}, {"frequency_cm-1": 234, "symmetry": "Eg", "relative_intensity": null, "raman_active": true, "kinetic_energy": "O 68%, Fe 31%"}, {"frequency_cm-1": 238, "symmetry": "A1g", "relative_intensity": null, "raman_active": true, "kinetic_energy": "O 99%"}, {"frequency_cm-1": 265, "symmetry": "Eu (⊥ c)", "relative_intensity": 22, "raman_active": false, "kinetic_energy": "O 87%"}, {"frequency_cm-1": 273, "symmetry": "Eu (⊥ c)", "relative_intensity": 3, "raman_active": false, "kinetic_energy": "O 63%, Fe 26%"}, {"frequency_cm-1": 292, "symmetry": "Eg", "relative_intensity": null, "raman_active": true, "kinetic_energy": "Fe 87%"}, {"frequency_cm-1": 296, "symmetry": "A2u (∥ c)", "relative_intensity": 1, "raman_active": false, "kinetic_energy": "O 99%"}, {"frequency_cm-1": 301, "symmetry": "Eu (⊥ c)", "relative_intensity": 0, "raman_active": false, "kinetic_energy": "Fe 59%, O 39%"}, {"frequency_cm-1": 303, "symmetry": "A1u", "relative_intensity": null, "raman_active": false, "kinetic_energy": "O 98%"}, {"frequency_cm-1": 307, "symmetry": "A1g", "relative_intensity": null, "raman_active": true, "kinetic_energy": "Fe 85%"}, {"frequency_cm-1": 314, "symmetry": "A2u (∥ c)", "relative_intensity": 45, "raman_active": false, "kinetic_energy": "O 60%, Te 38%"}, {"frequency_cm-1": 321, "symmetry": "A1u", "relative_intensity": null, "raman_active": false, "kinetic_energy": "Fe 82%"}, {"frequency_cm-1": 342, "symmetry": "Eg", "relative_intensity": null, "raman_active": true, "kinetic_energy": "O 88%"}, {"frequency_cm-1": 342, "symmetry": "Eu (⊥ c)", "relative_intensity": 77, "raman_active": false, "kinetic_energy": "O 69%, Te 26%"}, {"frequency_cm-1": 376, "symmetry": "Eu (⊥ c)", "relative_intensity": 1, "raman_active": false, "kinetic_energy": "O 58%, Te 34%"}, {"frequency_cm-1": 394, "symmetry": "Eu (⊥ c)", "relative_intensity": 6, "raman_active": false, "kinetic_energy": "O 82%"}, {"frequency_cm-1": 398, "symmetry": "A2g", "relative_intensity": null, "raman_active": false, "kinetic_energy": "O 99%"}, {"frequency_cm-1": 411, "symmetry": "Eg", "relative_intensity": null, "raman_active": true, "kinetic_energy": "O 99%"}, {"frequency_cm-1": 417, "symmetry": "A1g", "relative_intensity": null, "raman_active": true, "kinetic_energy": "O 92%"}, {"frequency_cm-1": 420, "symmetry": "Eg", "relative_intensity": null, "raman_active": true, "kinetic_energy": "O 100%"}, {"frequency_cm-1": 423, "symmetry": "A2u (∥ c)", "relative_intensity": 0, "raman_active": false, "kinetic_energy": "O 84%"}, {"frequency_cm-1": 433, "symmetry": "A1u", "relative_intensity": null, "raman_active": false, "kinetic_energy": "O 85%"}, {"frequency_cm-1": 436, "symmetry": "A2g", "relative_intensity": null, "raman_active": false, "kinetic_energy": "O 83%"}, {"frequency_cm-1": 545, "symmetry": "Eg", "relative_intensity": null, "raman_active": true, "kinetic_energy": "O 94%", "motion": "stretches Fe–O"}, {"frequency_cm-1": 559, "symmetry": "Eu (⊥ c)", "relative_intensity": 29, "raman_active": false, "kinetic_energy": "O 93%", "motion": "stretches Fe–O"}, {"frequency_cm-1": 578, "symmetry": "Eg", "relative_intensity": null, "raman_active": true, "kinetic_energy": "O 99%", "motion": "stretches Te–O and Fe–O"}, {"frequency_cm-1": 600, "symmetry": "Eg", "relative_intensity": null, "raman_active": true, "kinetic_energy": "O 99%", "motion": "stretches Fe–O"}, {"frequency_cm-1": 630, "symmetry": "Eu (⊥ c)", "relative_intensity": 0, "raman_active": false, "kinetic_energy": "O 91%", "motion": "stretches Te–O and Fe–O"}, {"frequency_cm-1": 633, "symmetry": "A2u (∥ c)", "relative_intensity": 57, "raman_active": false, "kinetic_energy": "O 93%", "motion": "stretches Fe–O and Te–O"}, {"frequency_cm-1": 637, "symmetry": "Eu (⊥ c)", "relative_intensity": 100, "raman_active": false, "kinetic_energy": "O 92%", "motion": "stretches Te–O and Fe–O"}, {"frequency_cm-1": 724, "symmetry": "A2g", "relative_intensity": null, "raman_active": false, "kinetic_energy": "O 96%", "motion": "stretches Fe–O"}, {"frequency_cm-1": 733, "symmetry": "A1g", "relative_intensity": null, "raman_active": true, "kinetic_energy": "O 99%", "motion": "stretches Te–O and Fe–O"}, {"frequency_cm-1": 750, "symmetry": "A1u", "relative_intensity": null, "raman_active": false, "kinetic_energy": "O 87%", "motion": "stretches Te–O and Fe–O"}, {"frequency_cm-1": 757, "symmetry": "A2g", "relative_intensity": null, "raman_active": false, "kinetic_energy": "O 97%", "motion": "stretches Fe–O"}, {"frequency_cm-1": 765, "symmetry": "A2u (∥ c)", "relative_intensity": 0, "raman_active": false, "kinetic_energy": "O 94%", "motion": "stretches Fe–O"}]}, "ground_state": {"method": "r²SCAN+U", "program": "dft", "energy_above_hull_meV_per_atom": 0, "magnetic_order": "antiferromagnetic"}, "notes_on_the_results": {"notes": ["Those differ slightly, which adds to the error of any difference between the runs, and can by itself fail a check.", "The field's k-mesh was a little too coarse. So HSE06's response is corrected by half of the change that PBEsol+U shows from that mesh to a converged one, since HSE06's electronic permittivity changed by about that share in our tests. Uncorrected, the mean electronic permittivity is 4.34. In our tests HSE06's electronic permittivity was 5% below the measured one in MnO, and 7 to 25% below PBEsol+U's in four oxides.", "The Born charges, as means over directions and each element's atoms, are 2.53 for Sr, 4.10 for Fe, 5.42 for Te and −2.36 for O. A line's dipole needn't follow from the mean Born charges, since their principal values run from −3.70 to −1.74 for O.", "The lowest vibration at Γ, at 31i cm⁻¹, is too near zero to tell whether the crystal would distort."]}, "run_times": {"this_property": ["r²SCAN+U finite-difference Γ-point phonons with their ground state (30 atoms, 36 k-points, spin-polarised): 17 min on 16 vCPUs (Intel Xeon).", "r²SCAN+U single point with Berry-phase polarisation (30 atoms, 32 k-points, spin-polarised): 35 s on 4 vCPUs (Intel Xeon).", "r²SCAN+U single point with Berry-phase polarisation, 15 runs (30 atoms, 32 k-points, spin-polarised): 15 s to 2.7 min each on 16 vCPUs, summing to 11 min.", "HSE06 single point (30 atoms, 9 k-points, spin-polarised): 53 s on 16 vCPUs (Intel Xeon).", "HSE06 DFPT permittivity and Born charges with their ground state (30 atoms, 9 k-points, spin-polarised): 12 min on 32 vCPUs (Intel Xeon).", "PBEsol+U single point (30 atoms, 36 k-points, spin-polarised): 56 s on 4 vCPUs (Intel Xeon).", "PBEsol+U single point (30 atoms, 144 k-points, spin-polarised): 12 s on 16 vCPUs (AMD EPYC).", "PBEsol+U single point with band energies, 2 runs (30 atoms, 144 k-points, spin-polarised): 43 s (bands at 11 k-points) and 56 s (bands at 33 k-points) on 16 vCPUs (Intel Xeon).", "PBEsol+U DFPT permittivity and Born charges with their ground state (30 atoms, 9 k-points, spin-polarised): 90 s on 16 vCPUs (Intel Xeon).", "PBEsol+U DFPT permittivity and Born charges with their ground state (30 atoms, 50 k-points, further k-points of its own for the field's response, spin-polarised): 50 s on 16 vCPUs (AMD EPYC).", "Together these used 15 vCPU-hours."]}}